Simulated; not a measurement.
{"series": "A surface atom takes its neighbour's end group and leaves with two (the surface: Si(100)-(2×1), with one F on each dimer atom; the site: 1; the atom's end groups: F; the atom's bonds to the solid: 3; the group that moves: F)", "what_changes": "the atom's replaced neighbours", "about": "These values are gathered from the members' own records, and the series may have further members that aren't given here. A pair of members is compared in the methods that have both. The methods disagree on it if two put it in opposite orders, each by more than any stated margin, and it's otherwise too close to tell if one is within that margin. Signs are counted likewise. A percentage is null where the mean size is within the margin. Agreement between methods doesn't show that they're right.", "quantities": [{"quantity": "the largest rise on the whole way from the reactants to the products, any desorption included, in eV", "methods_and_checks": ["Plane-wave PAW DFT on slabs in the DFT code, with no zero-point terms. A learned potential proposed the structures, r²SCAN+rVV10 converged them, and any other method is a single point on those. Against seven measured activation energies of eliminations from silanes, halodisilanes and germanes in the gas, r²SCAN+rVV10 with zero-point terms was off by 0.18 eV on average (8%), and missed our mark on the changes between like reactions (0.28 eV off, or about 100% of their mean size). On those molecules ωB97M-V (7%) and CCSD(T) (5%) met our marks. Taking SiF₂, SiCl₂, GeCl₂ or GeBr₂ out of a whole dimer on a perfect (100) terrace needed about twice the energy that their measured desorption temperatures imply (2.1 eV or 93% more, for an assumed prefactor of 10¹⁴ per second), which missed our mark, so a real face probably loses them by another route. RPBE has no dispersion term, so can put a state that dispersion binds, as it does a large adsorbed molecule, far too high. The methods' agreement is therefore also counted without it."], "members": [{"member": "1 Ge", "note": "Its own record lists a doubt.", "r²SCAN+rVV10": 4.75, "HSE06-D3(BJ)": 4.77, "rev-vdW-DF2": 3.92, "RPBE": 3.87}, {"member": "2 Ge", "note": "Its own record lists a doubt.", "r²SCAN+rVV10": 4.57, "HSE06-D3(BJ)": 4.61, "rev-vdW-DF2": 3.7, "RPBE": 3.68}, {"member": "3 Ge", "note": "Its own record lists a doubt.", "r²SCAN+rVV10": 3.16, "HSE06-D3(BJ)": 3.17, "rev-vdW-DF2": 2.3, "RPBE": 2.29}, {"member": "none", "note": "Its own record lists a doubt.", "r²SCAN+rVV10": 4.92, "HSE06-D3(BJ)": 4.92, "rev-vdW-DF2": 4.13, "RPBE": 3.72}], "agreement": {"margin": 0.03, "all methods but RPBE": {"on_each_member's_sign": {"agree": 4, "disagree": 0}, "on_each_pair's_order": {"agree": 6, "disagree": 0}}, "all methods": {"on_each_member's_sign": {"agree": 4, "disagree": 0}, "on_each_pair's_order": {"agree": 5, "disagree": 1}}, "HSE06-D3(BJ) against r²SCAN+rVV10": {"on_each_member's_sign": {"agree": 4, "disagree": 0}, "on_each_pair's_order": {"agree": 6, "disagree": 0}, "mean_difference": 0.0175, "mean_absolute_difference_as_percent_of_the_mean_size": 0.4, "mean_absolute_difference_in_changes_between_members_as_percent_of_their_mean_size": 2.4}, "rev-vdW-DF2 against r²SCAN+rVV10": {"on_each_member's_sign": {"agree": 4, "disagree": 0}, "on_each_pair's_order": {"agree": 6, "disagree": 0}, "mean_difference": -0.838, "mean_absolute_difference_as_percent_of_the_mean_size": 19.3, "mean_absolute_difference_in_changes_between_members_as_percent_of_their_mean_size": 4.9}, "RPBE against r²SCAN+rVV10": {"on_each_member's_sign": {"agree": 4, "disagree": 0}, "on_each_pair's_order": {"agree": 5, "disagree": 1}, "mean_difference": -0.96, "mean_absolute_difference_as_percent_of_the_mean_size": 22.1, "mean_absolute_difference_in_changes_between_members_as_percent_of_their_mean_size": 18.3}}}, {"quantity": "the reaction energy, in eV", "methods_and_checks": ["Plane-wave PAW DFT on slabs in the DFT code, with no zero-point terms. A learned potential proposed the structures, r²SCAN+rVV10 converged them, and any other method is a single point on those. Against seven measured activation energies of eliminations from silanes, halodisilanes and germanes in the gas, r²SCAN+rVV10 with zero-point terms was off by 0.18 eV on average (8%), and missed our mark on the changes between like reactions (0.28 eV off, or about 100% of their mean size). On those molecules ωB97M-V (7%) and CCSD(T) (5%) met our marks. Taking SiF₂, SiCl₂, GeCl₂ or GeBr₂ out of a whole dimer on a perfect (100) terrace needed about twice the energy that their measured desorption temperatures imply (2.1 eV or 93% more, for an assumed prefactor of 10¹⁴ per second), which missed our mark, so a real face probably loses them by another route. RPBE has no dispersion term, so can put a state that dispersion binds, as it does a large adsorbed molecule, far too high. The methods' agreement is therefore also counted without it."], "members": [{"member": "1 Ge", "note": "Its own record lists a doubt.", "r²SCAN+rVV10": 4.75, "HSE06-D3(BJ)": 4.77, "rev-vdW-DF2": 3.92, "RPBE": 3.5}, {"member": "2 Ge", "note": "Its own record lists a doubt.", "r²SCAN+rVV10": 4.57, "HSE06-D3(BJ)": 4.61, "rev-vdW-DF2": 3.7, "RPBE": 3.26}, {"member": "3 Ge", "note": "Its own record lists a doubt.", "r²SCAN+rVV10": 3.16, "HSE06-D3(BJ)": 3.17, "rev-vdW-DF2": 2.3, "RPBE": 1.87}, {"member": "none", "note": "Its own record lists a doubt.", "r²SCAN+rVV10": 4.92, "HSE06-D3(BJ)": 4.92, "rev-vdW-DF2": 4.13, "RPBE": 3.72}], "agreement": {"margin": 0.03, "all methods but RPBE": {"on_each_member's_sign": {"agree": 4, "disagree": 0}, "on_each_pair's_order": {"agree": 6, "disagree": 0}}, "all methods": {"on_each_member's_sign": {"agree": 4, "disagree": 0}, "on_each_pair's_order": {"agree": 6, "disagree": 0}}, "HSE06-D3(BJ) against r²SCAN+rVV10": {"on_each_member's_sign": {"agree": 4, "disagree": 0}, "on_each_pair's_order": {"agree": 6, "disagree": 0}, "mean_difference": 0.0175, "mean_absolute_difference_as_percent_of_the_mean_size": 0.4, "mean_absolute_difference_in_changes_between_members_as_percent_of_their_mean_size": 2.4}, "rev-vdW-DF2 against r²SCAN+rVV10": {"on_each_member's_sign": {"agree": 4, "disagree": 0}, "on_each_pair's_order": {"agree": 6, "disagree": 0}, "mean_difference": -0.838, "mean_absolute_difference_as_percent_of_the_mean_size": 19.3, "mean_absolute_difference_in_changes_between_members_as_percent_of_their_mean_size": 4.9}, "RPBE against r²SCAN+rVV10": {"on_each_member's_sign": {"agree": 4, "disagree": 0}, "on_each_pair's_order": {"agree": 6, "disagree": 0}, "mean_difference": -1.26, "mean_absolute_difference_as_percent_of_the_mean_size": 29.0, "mean_absolute_difference_in_changes_between_members_as_percent_of_their_mean_size": 6.8}}}]}